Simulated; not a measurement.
{"formula": "Sr2NiSn6", "space_group": "P-3m1", "property": "plasma frequency and Fermi velocity", "method": {"name": "r²SCAN", "program": "The DFT code and BoltzTraP2 26.3.1", "known_error": "In our tests on 28 metals, its plasma frequencies missed the measured ones by 13% in the median and were mostly too high, most of all in the magnets Fe and FeSn, at 1.7 and 2.6 times the measured."}, "notes": ["BoltzTraP2 interpolated the bands from 754 irreducible k-points. The sums over the Fermi surface are at 300 K, without spin–orbit coupling. The plasma frequency is Drude's, unscreened. All electrons are taken to have one mean free path λ, which isn't calculated. Correlations that make electrons heavier are left out.", "The remaining notes are on the crystal's structure and ground state.", "r²SCAN puts grey tin, the reference for Sn, about 0.1 eV per atom too far below white tin, the metal (against the real difference in Mehl et al., arXiv:2010.07168). So a metal's formation energy can be about 0.1 eV too high for each Sn atom, as our fit to measured intermetallics also finds, with a wide scatter. That changes its energy above the hull only where elemental Sn is a competing phase."], "structure": {"cell": {"a": 6.814, "c": 5.917}, "sites": [["Sr", "2d", "1/3", "2/3", 0.1772], ["Ni", "1a", 0, 0, 0], ["Sn", "6i", 0.1645, 0.8355, 0.7007]], "relaxed_in": "r²SCAN", "starting_structure": "a calculated one from the Alexandria database"}, "values": {"plasma_frequency_eV": 4.58, "rms_fermi_velocity_1e5_m_per_s": 7.5, "resistivity_times_mean_free_path_1e-16_ohm_m2": 18.9, "lowest_plasma_frequency_eV": 4.05, "highest_plasma_frequency_eV": 4.83, "resistivity_times_mean_free_path_along_best_axis_1e-16_ohm_m2": 17.2, "resistivity_times_mean_free_path_along_worst_axis_1e-16_ohm_m2": 23.4}, "ground_state": {"method": "r²SCAN", "program": "dft", "energy_above_hull_meV_per_atom": 61, "magnetic_order": "none"}, "notes_on_the_results": {"notes": ["The plasma frequency is 4.83 eV in the ab plane and 4.05 along c, with a root mean square of 4.58. On their own k-mesh, these sums have 0.38 states per eV and atom at the Fermi level.", "The resistivity times λ is 17.2 × 10⁻¹⁶ Ω m² in the ab plane and 23.4 along c, with a harmonic mean of 18.9."]}, "run_times": {"this_property": ["r²SCAN single point with band energies (9 atoms, 243 k-points, bands at 51 k-points): 20 s on 4 vCPUs (AMD EPYC).", "r²SCAN single point with band energies, 6 runs (9 atoms, 243 k-points): from 12 s (bands at 119 k-points) to 26 s (bands at 320 k-points) on 16 vCPUs (AMD EPYC), summing to 1.9 min.", "BoltzTraP2, band interpolation and Boltzmann transport, 4 runs (9 atoms, 5 bands): from 8 s (303 irreducible k-points) to 15 s (754 irreducible k-points) on 4 vCPUs (AMD EPYC), summing to 44 s.", "Together these used 34 vCPU-minutes."]}}